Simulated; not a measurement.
{"formula": "Sr3(AsO4)2", "space_group": "P2_1/c", "property": "relaxed structure and formation energy", "method": {"name": "r²SCAN", "program": "dft", "known_error": "On oxides and halides in our tests, it missed measured formation enthalpies by 0.07 eV per atom and volumes by 1% on average. Its competing phases and elements may have used any of our builds. Put on one zero, their energies agreed within 0.13 meV per atom in nine of ten, but about one magnetic run in fifty ended in another state."}, "notes": ["The hull is built from a list of measured and predicted phases of these elements, in the same method. Most of those were relaxed by a learned potential and then loosely by DFT, which in a few left the potential's cell as it was.", "A label such as Sr1 counts that element's sites, in the structure's order.", "The formation energy is relative to fcc Sr (ferromagnetic in r²SCAN, unlike the real metal; the moments lower that metal by about 8 meV per Sr atom), black As (not its usual form) and O₂ molecules.", "The relaxed crystal is itself among the listed phases, one from the Materials Project.", "The gap in r²SCAN is typically 20 to 30% too narrow, by our tests."], "caution": "Some of these results are doubtful; see the notes after them.", "structure": {"cell": {"a": 5.924, "b": 10.481, "c": 9.447, "beta": 128.99}, "sites": [["Sr", "2a", 0, 0, 0], ["Sr", "4e", 0.161, 0.141, 0.6776], ["As", "4e", 0.3178, 0.6918, 0.3196], ["O", "4e", 0.0825, 0.5918, 0.1457], ["O", "4e", 0.2057, 0.6548, 0.7689], ["O", "4e", 0.3323, 0.6494, 0.499], ["O", "4e", 0.3537, 0.1737, 0.1264]], "relaxed_in": "r²SCAN", "before_relaxation": {"source": "a calculated one from the Alexandria database", "space_group": "P2_1/c", "cell": {"a": 5.928, "b": 10.32, "c": 10.383, "beta": 123.7}, "sites": [["Sr", "2a", 0, 0, 0], ["Sr", "4e", 0.0694, 0.1452, 0.6374], ["As", "4e", 0.3139, 0.6918, 0.2899], ["O", "4e", 0.1616, 0.5863, 0.135], ["O", "4e", 0.1927, 0.6522, 0.7331], ["O", "4e", 0.228, 0.6491, 0.418], ["O", "4e", 0.3425, 0.184, 0.1258]]}}, "values": {"formation_energy_eV_per_atom": -2.446, "energy_above_hull_meV_per_atom": 73, "cohesive_energy_eV_per_atom": 5.05, "band_gap_eV": 4.59, "gap_is_direct": false, "least_direct_gap_eV": 4.61, "density_g_per_cm3": 3.94, "volume_Å3_per_atom": 17.54, "magnetic_order": "none", "dimensions_of_bonding": 3, "is_polar": false, "nearest_neighbours_Å": {"As–O": 1.68, "Sr–O": 2.45}, "neighbours": {"Sr1": "6 O (2 at 2.45, 2 at 2.52 and 2 at 2.58 Å) [SrO₆ octahedron, angles 74 to 106°]", "Sr2": "6 O (5 at 2.45 to 2.61 and 1 at 3.17 Å) [1 more O at 3.46 Å]", "As": "4 O (1 at 1.68, 2 at 1.69 and 1 at 1.70 Å) [AsO₄ tetrahedron]", "O1, O2 and O4": "1 As at 1.68 to 1.69 Å and 2 Sr at 2.45 to 2.58 Å", "O3": "1 As at 1.70 Å and 3 Sr (1 at 2.52, 1 at 2.61 and 1 at 3.17 Å)"}, "shortest_distances_of_other_pairs_Å": {"Sr–As": 3.35, "Sr–Sr": 3.95}, "lowest_mixture_of_other_formulas": [{"formula": "Sr5(AsO4)3(O2)", "space_group": "P6_3/m", "share_of_atoms": 0.752, "formation_energy_eV_per_atom": -2.394, "structure_is_by_analogy": true}, {"formula": "SrAs2O4", "space_group": "C2", "share_of_atoms": 0.179, "formation_energy_eV_per_atom": -1.966, "structure_is_by_analogy": true}, {"formula": "SrO", "space_group": "Fm-3m", "share_of_atoms": 0.068, "formation_energy_eV_per_atom": -2.976, "structure_is_from": "the Materials Project"}], "energy_above_that_mixture_meV_per_atom": -89}, "measured": ["Measured on Sr3(AsO4)2 (R-3m): formation enthalpy -3317.1 kJ/mol, or -2.6446 eV/atom (298 K).", "Measured on Sr3(AsO4)2 (R-3m): formation enthalpy -3317.1 kJ/mol (298 K).", "Measured on Sr3(AsO4)2 (R-3m): formation enthalpy -761 kcal/mol, or -2.538 eV/atom (precipitated)."], "notes_on_the_results": {"notes": ["DFT reaches this structure both by itself and after a learned potential has taken the relaxation's first steps. No distortion of lower symmetry was looked for, except any that an order of spins or orbitals brings, so the crystal may be unstable against one.", "The crystal's relaxation moved far from the starting structure.", "Through its 6 O, Sr1 shares edges with 2 Sr, and corners with 4 Sr (Sr–O–Sr 103 to 107°) and 6 As. Through its 6 O, Sr2 shares edges with 2 Sr and 1 As, and corners with 4 Sr (Sr–O–Sr 103 to 130°) and 4 As. Through its 4 O, As shares an edge with 1 Sr, and corners with 7 Sr.", "The crystal lies 73 meV per atom above another structure of this formula, one from the Materials Project in space group R-3m. That structure has a formation energy of −2.519 eV per atom and 13.9 Å³ per atom, and is listed with 13 atoms in its primitive cell. On its own mesh of k-points, that structure's gap is 5.0 eV in r²SCAN.", "No moments survive from a start with parallel spins.", "The band gap is indirect, from a point near k = (0.21, 0, −0.04) to Γ. At their nearest, the two edges' k-points lie 0.26 Å⁻¹ apart. The least direct gap lies at Γ. Here k is in the reciprocal axes of the conventional cell."]}, "run_times": {"relaxation_and_ground_state": ["The learned potential PET-MAD, first guess at the structure, which DFT may not use (26 atoms): 19 s on 4 vCPUs (AMD EPYC).", "r²SCAN single point, 3 runs (26 atoms): from 11 s (24 k-points, spin-polarised) to 13 s (80 k-points) on 16 vCPUs (AMD EPYC), summing to 36 s.", "r²SCAN relaxation, 3 runs (26 atoms): from 9 s (18 k-points, 2 steps) to 15 s (24 k-points, 6 steps) on 16 vCPUs (AMD EPYC), summing to 38 s.", "r²SCAN single point with band energies, 3 runs (26 atoms, 24 k-points): from 11 s (bands at 10 k-points) to 46 s (bands at 75 k-points) on 16 vCPUs, summing to 71 s.", "Together these used 40 vCPU-minutes."]}}